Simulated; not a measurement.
{"formula": "WO3", "space_group": "P2_1/c", "property": "a dopant's or impurity's charge states, levels and formation energy", "of": {"defect": "Cl on O's site", "site": ["O", "4e", 0.2482, 0.1853, 0.494]}, "series": ["Guests on O's site in WO3 (P2_1/c)", "Cl on O's site in different crystals"], "results": {"r²SCAN": {"method": {"name": "r²SCAN supercell at one k-point, searched from several starting structures in PBEsol, corrected for its size, and set against HSE06's band edges, with the energies of the states that are stable or nearly so from a larger supercell of 160 atoms", "program": "VASP 6.6.1 for the supercells and the alignment of the band edges, and our DFT code for the host's permittivities, gap in HSE06 and competing phases, with our own scripts for the search, the relaxations and the size correction", "known_error": "As it's run here, 16 levels of single donors were 0.12 eV from measured ones on average, or 39% of their mean depth. It gave no value for 4 more, which may be the harder ones. The tests of the method as it's run here weren't blind: the calculation, and our rules for which values count, were refined after results on those cases had been seen, though nothing was fitted to them. With earlier builds and no larger supercell, a blind test missed our pass mark on 20 donors, whose depths were 0.15 eV from measured ones on average (75% of the mean depth). Formation energies were checked only for 8 interstitial 3d metals in Si, and were 0.43 eV (16%) from measured ones on average, and mostly too low.", "formation_energies": "They are VASP's, all lowered by 0.12 eV, which is our DFT code's difference from it on single points at a charge of +1, each with its own elements. That is because VASP's PAW files here are lighter."}, "values": {"host_band_gap_in_HSE06_eV": 3.1, "stable_charges": [1, 0], "further_charges_may_be_stable": true, "transition_levels": [{"charges": "+1/0", "rests_on": "a hydrogen-like model with r²SCAN's band mass", "above_valence_band_eV": 3.09, "below_conduction_band_eV": 0.01, "kind": "shallow donor"}], "formation_energy_with_fermi_level_at_valence_band_top_eV": {"+1": -1.63, "0": 1.46}, "formation_energy_with_fermi_level_in_mid_gap_eV": -0.08, "growth_for_these_energies": {"favours_the_defect": "most", "chemical_potentials_from_elements_at_0_K_eV": {"Cl": -1.2, "O": -2.3}, "in_equilibrium_with": ["Cl₂ gas at 1000 K and 1 bar", "solid W₉O₂₆ (structure by analogy)"]}}, "bader_charges": {"method": "Bader's partition of r²SCAN's density in our DFT code, on VASP's structures and spins, in units of e. They are usually much smaller than formal charges.", "by_the_cell's_charge": {"+1": {"guest": -0.54, "atom_that_it_replaces": -1.02, "nearest_neighbours": [{"element": "W", "count": 2, "mean_charge": 3.11, "in_the_perfect_crystal": 3.18}, {"element": "O", "count": 5, "mean_charge": -1.04, "in_the_perfect_crystal": -1.07}]}}}, "second_code": {"method": "Our DFT code repeated the stable states in r²SCAN as single points on VASP's structures and spins, with its own PAW files and its own energies of the elements. It then searched each for a lower electronic state, with the spin free and the atoms held. The structures, the band edges, any change in a larger supercell and any hydrogen-like estimate are taken from the first calculation, so those aren't checked.", "formation_energy_from_the_elements_in_mid_gap": {"VASP_eV": 1.14, "dft_eV": 1.03, "difference_as_percent": -10.2}, "search_by_charge": {"+1": "It found no state more than 0.05 eV lower."}}}, "HSE06": {"method": {"name": "HSE06 supercell at one k-point, with the atoms relaxed from where r²SCAN left them after a search in PBEsol, and corrected for its size, with r²SCAN's changes of energy in a larger supercell of 160 atoms", "program": "Our DFT code, after the semilocal runs in VASP 6.6.1, with our own scripts for the search, the relaxations and the size correction", "known_error": "As it's run here, 19 levels of single donors were 0.10 eV from measured ones on average, or 32% of their mean depth. It gave no value for 1 more, which may be the harder ones. The tests of the method as it's run here weren't blind: the calculation, and our rules for which values count, were refined after results on those cases had been seen, though nothing was fitted to them. With an earlier build of VASP, no larger supercell and the atoms held, a blind test missed our pass mark on 20 donors, whose depths were 0.13 eV from measured ones on average (59% of the mean depth)."}, "values": {"host_band_gap_eV": 3.17, "stable_charges": [1, 0], "further_charges_may_be_stable": true, "transition_levels": [{"charges": "+1/0", "rests_on": "a hydrogen-like model with r²SCAN's band mass", "above_valence_band_eV": 3.15, "below_conduction_band_eV": 0.01, "kind": "shallow donor"}]}}, "DD-RSH-CAM": {"method": {"name": "DD-RSH-CAM supercell at one k-point, with the atoms relaxed from where r²SCAN left them after a search in PBEsol, and corrected for its size, with r²SCAN's changes of energy in a larger supercell of 160 atoms", "program": "Our DFT code, after the semilocal runs in VASP 6.6.1, with our own scripts for the search, the relaxations and the size correction", "known_error": "As it's run here, 20 levels of single donors were 0.15 eV from measured ones on average, or 50% of their mean depth, and mostly too deep. The tests of the method as it's run here weren't blind: the calculation, and our rules for which values count, were refined after results on those cases had been seen, though nothing was fitted to them. With an earlier build of VASP, no larger supercell and the atoms held, a blind test missed our pass mark on 17 donors, whose depths were 0.19 eV from measured ones on average (79% of the mean depth)."}, "values": {"host_band_gap_eV": 3.86, "stable_charges": [1, 0], "further_charges_may_be_stable": true, "transition_levels": [{"charges": "+1/0", "above_valence_band_eV": 3.66, "below_conduction_band_eV": 0.2, "doubt": "One of its states may have a widely spread carrier, so it is less sure"}]}}}, "agreement": "The functionals r²SCAN, HSE06 and DD-RSH-CAM agree that this defect can turn positive (a donor level), and that it is stable at a charge of +1 and 0. A level counts here however deep it is, and needn't dope the crystal. Further charges may be stable in each. The one level that can be compared is (+1/0): r²SCAN, HSE06 and DD-RSH-CAM put it 100%, 99% and 95% of the way up their gaps, and differ by 5% of the gap. In r²SCAN and HSE06 it is taken as shallow, with a hydrogen-like model's depth. These results aren't independent: the hybrids start from r²SCAN's structures and spins, or from each other's, and try no other charge, and r²SCAN takes HSE06's band edges.", "formation_energy_from_the_elements_in_mid_gap": {"about": "The guest comes from its element at 0 K, and any atom that it replaces returns to its own, so no compound limits their chemical potentials. The Fermi level is in the middle of HSE06's gap, and each method has its own lowest charge there. The elements have r²SCAN's structures and magnetic orders in each method, but for weak moments and moves worth under 0.05 eV, and any change that r²SCAN found in a larger supercell is added in each. Unless it's noted otherwise, the r²SCAN and rev-vdW-DF2 values are VASP's, shifted by our DFT code's difference from it on single points in r²SCAN. The HSE06 value comes from the same code and supercells as its levels, with no dispersion forces. The rev-vdW-DF2 value comes from single points in VASP on r²SCAN's structures and spins, at each charge within 0.5 eV of the lowest in r²SCAN. HSE06's and rev-vdW-DF2's formation energies haven't been checked against measurements.", "r²SCAN": {"program": "VASP, shifted towards our DFT code", "charge": 1, "energy_eV": 1.03}, "HSE06": {"program": "our DFT code", "charge": 1, "energy_eV": 1.17, "by_charge_with_fermi_level_at_valence_band_top_eV": {"+1": -0.42}}, "rev-vdW-DF2": {"program": "VASP, shifted towards our DFT code", "charge": 1, "energy_eV": 0.93}, "agreement": {"on_the_sign": "they agree", "spread_eV": 0.24, "spread_as_percent_of_the_mean_size": 23}}, "explaining_quantities": {"about": "These are for the first supercell, and the charges that came out stable, except those whose energy is only an estimate. Each functional relaxes from the last one's structure, and stops once it's predicted to gain under 8 meV more (16 in r²SCAN, after its first step), so distances may be a few hundredths of an Å off its own minimum, or still the last one's. One k-point can split bonds that should be equal, by as much as 6% for a soft centre in a narrow gap, and so a splitting of that size doesn't show a real distortion. A guest's move off its site may be false too. Orbitals are Kohn–Sham ones at the supercell's one k-point, which misses the band edges, and count from that functional's own valence-band top with no correction for the cell's charge, so they aren't transition levels. The nearest atoms needn't all be bonded.", "host_band_edges_on_r²SCAN's_structure_with_the_mean_potentials_aligned": {"r²SCAN": {"valence_band_top_eV": 0.0, "conduction_band_bottom_eV": 2.1}, "HSE06": {"valence_band_top_eV": -0.67, "conduction_band_bottom_eV": 2.43}}, "host_static_permittivity_in_r²SCAN_principal_values": [10.3, 37.6, 60.6], "r²SCAN": {"moments_and_shares": "within VASP's atomic spheres", "nearest_atoms_of_the_replaced_atom_Å": {"W": [1.76, 2.18]}, "by_charge": {"+1": {"nearest_atoms_Å": {"W": [2.37, 2.54], "O": [2.78, 2.78, 2.8, 2.84, 2.89, 2.91]}, "guest_off_its_site_Å": 0.59, "largest_move_of_a_host_atom_Å": 0.52, "the_cell's_moment_μB": 0, "highest_filled_orbital": {"eV": 0.03, "percent_on_the_guest": 14}, "lowest_empty_orbital": {"eV": 2.58, "percent_on_the_guest": 0}}}}, "HSE06": {"moments_and_shares": "Hirshfeld's and Voronoi's, in our DFT code", "nearest_atoms_of_the_replaced_atom_Å": {"W": [1.74]}, "by_charge": {"+1": {"nearest_atoms_Å": {"W": [2.36, 2.54], "O": [2.73, 2.75, 2.79, 2.82, 2.91, 2.91]}, "guest_off_its_site_Å": 0.63, "largest_move_of_a_host_atom_Å": 0.52, "the_cell's_moment_μB": 0, "highest_filled_orbital": {"eV": 0.03, "percent_on_the_guest": 20}, "lowest_empty_orbital": {"eV": 3.64, "percent_on_the_guest": 1}}}}, "DD-RSH-CAM": {"moments_and_shares": "Hirshfeld's and Voronoi's, in our DFT code", "nearest_atoms_of_the_replaced_atom_Å": {"W": [1.73]}, "by_charge": {"+1": {"nearest_atoms_Å": {"W": [2.36, 2.53], "O": [2.7, 2.75, 2.78, 2.78, 2.94]}, "guest_off_its_site_Å": 0.66, "largest_move_of_a_host_atom_Å": 0.53, "the_cell's_moment_μB": 0, "highest_filled_orbital": {"eV": 0.02, "percent_on_the_guest": 42}, "lowest_empty_orbital": {"eV": 4.4, "percent_on_the_guest": 1}}, "0": {"nearest_atoms_Å": {"W": [2.37, 2.54], "O": [2.7, 2.74, 2.75, 2.76, 2.92, 2.94]}, "guest_off_its_site_Å": 0.68, "largest_move_of_a_host_atom_Å": 0.54, "the_cell's_moment_μB": 1, "moment_on_the_guest_μB": 0.0, "highest_filled_orbital": {"eV": 2.93, "percent_on_the_guest": 0}, "lowest_empty_orbital": {"eV": 4.19, "percent_on_the_guest": 0}}}}}, "structure": {"host": {"relaxed_in": "r²SCAN", "relaxed_by": "our DFT code", "cell": {"a": 5.285, "b": 5.195, "c": 7.74, "beta": 91.36}, "sites": [["W", "4e", 0.2458, 0.2352, 0.2141], ["O", "4e", 0.0393, 0.5369, 0.2825], ["O", "4e", 0.2482, 0.1853, 0.494], ["O", "4e", 0.469, 0.5314, 0.7175]], "starting_structure": "a calculated one from the Materials Project"}, "defect_in_r²SCAN": {"supercell_vectors_Å": [[0.0, -10.39, 0.0], [10.571, 0.0, 0.012], [5.093, -5.195, 7.743]], "the_16_nearest_atoms_from_the_guest_by_charge_Å": {"+1": [["W", -0.12, 1.12, 2.09], ["W", 0.01, 0.78, -2.42], ["O", 1.43, -0.2, 2.38], ["O", -1.24, -0.56, 2.43], ["O", 1.21, -0.55, -2.46], ["O", -1.49, -0.2, -2.41], ["O", 2.57, -1.32, -0.05], ["O", -2.6, -1.32, -0.03], ["O", 1.47, 1.97, -1.69], ["O", -1.63, 1.97, 1.64], ["O", -1.05, 2.34, -1.68], ["O", 1.03, 2.39, 1.64], ["O", 1.07, -2.77, 1.63], ["O", -1.11, -2.75, -1.86], ["W", -2.74, -1.7, -1.74], ["W", 2.71, -1.79, -1.73]]}}}, "notes": {"on all the methods": ["Charges from +1 to −1 were calculated, in a supercell of 64 atoms whose images lie 10.4 Å apart. There, at one mean-value k-point, away from Γ, VASP relaxed 43 defect structures with PBEsol, and then, with r²SCAN, the best at each charge that the defect held. A relaxation stops, often at its first step in the second functional, once it is predicted to gain under 4 meV more in the first or 8 meV in the second (16 after its first step), and that gain is counted. One that runs out of steps may have up to 50 meV left. The size correction (after Kumagai and Oba) uses a static permittivity of 10 to 61 by axis. Of the structures in PBEsol, 12 began from random distortions on the reported site, at a charge of +1. Where PBEsol left other forms near the best there, the lowest few were relaxed in r²SCAN too. That stage found no clearly lower state that is counted. Each of three sites of O had its own search through the charges. The numbers here are for the site O2, on which the defect costs least in r²SCAN, to within 0.05 eV, at a charge of +1.", "At a charge of −1 the extra electrons spread widely from each of the search's usual starting structures that settled in PBEsol, whose conduction band lies too low. So four distorted starting structures were relaxed again at a k-point where that band lies 0.32 eV higher. None gave a settled structure with those electrons localised in the gap. A DX centre isn't ruled out.", "The levels on the other sites are only for information, and are from r²SCAN's energies in the first supercell, counted from HSE06's valence-band top. On O1 it costs 0.33 eV more in mid-gap, and has (+1/0) shallow, about 0.013 eV from the conduction-band bottom by a hydrogen-like model. On O3 it costs 0.51 eV more in mid-gap, and has (+1/0) shallow, about 0.013 eV from the conduction-band bottom by a hydrogen-like model.", "Only the nearest neighbours are listed, so longer bonds may be left out.", "An element's sites are numbered in the order in which the structure lists them.", "Every value leaves out spin–orbit coupling, which in r²SCAN narrows the host's gap by 0.05 eV (2%).", "The host was relaxed with its symmetry kept. On a coarser k-mesh that both codes took, VASP's gap with the supercell's PAW files differs from our DFT code's in HSE06 by −0.182 eV (−5.9%), and in DD-RSH-CAM by −0.275 eV (−7.0%). The conduction-band bottom is set by our DFT code's gap, so depths below it from VASP's cells would change by as much against VASP's own.", "DD-RSH-CAM's share of exact exchange comes from the electronic permittivity in r²SCAN, and wasn't made self-consistent. Fitted to the screening in the random-phase approximation on r²SCAN's bands, its inverse range is 1.33 Å⁻¹.", "The search can still miss a lower structure. In 91 settled defects of a random sample, twelve further random starting structures at each charge that they held lowered the least energy at some Fermi level by over 0.1 eV in 11, in r²SCAN's first supercell. The median of those falls was 0.4 eV (17% of the gap), and the largest 1.9 eV. Counting unstable charges too, 27 of 424 states fell by over 0.1 eV. This record's values include no such further random structures.", "To scale any error here, 0.1 eV is 3.2% of this crystal's gap in HSE06. The tests and other runs of ours that the methods' notes cite mostly used earlier builds of the programs."], "on r²SCAN": ["Aligned by the mean electrostatic potential, HSE06's valence-band top lies 0.67 eV below r²SCAN's, and its conduction-band bottom 0.33 eV above r²SCAN's, whose gap is 2.10 eV with the supercell's settings. Unless it is said below, a deep level stays put while those edges move, so its depth changes by that edge's shift.", "With r²SCAN, VASP also relaxed the states that are stable or nearly so in a larger supercell, of 160 atoms whose images lie 13.9 Å apart, and corrected them likewise. That changed their energies by +0.25 eV at +1. The results include those changes, while the structures are the first cell's. Any other charge takes the change of the nearest one that was repeated. Counting from the valence-band top, the first cell alone gave (+1/0) shallow, about 0.013 eV from the conduction-band bottom by a hydrogen-like model. A still larger cell might move the formation energy by up to as much again, either way.", "The level (+1/0) is shallow: no deeper state of its electron was found by a search that began in PBEsol, and a hydrogen-like model with a calculated band mass of 0.77 free-electron masses binds it by roughly 0.013 eV.", "At a charge of +1, it has 2 W at 2.37 to 2.54 Å and 5 O at 2.78 to 2.89 Å, where O had 2 W at 1.75 to 2.18 Å and 4 O at 2.71 to 2.78 Å, and lies 0.6 Å off the site.", "Cl₂ and O₂ are taken as no richer than at 1000 K and 1 bar, and all else is at 0 K. With the Fermi level less than 1.63 eV above the valence-band top its energy is below zero, so it would form until it had pushed the Fermi level back.", "The supercell's shape and volume were held, and the strain around this Cl reaches its images, so the formation energies may be too high or too low.", "In such a compound of W, HSE06's gap may be too wide as well as too narrow, and the levels' depths err with it. The edges' error also passes into the formation energies of charged states, and of those with a shallow or localised carrier.", "The chemical potentials rest on energies at 0 K in r²SCAN, by our DFT code, of the elements, the host and any competing phases, each relaxed within its symmetry and searched for lower magnetic states in small cells. Those phases were picked from lists of known and predicted crystals by earlier calculations and learned potentials' estimates, so one may have been missed. Unmeasured cells that seem to be only the host with a little of the guest weren't counted.", "The potentials depend on a compound of which our lists have no measured structure. If it isn't really so stable, the defect would usually cost less."], "on HSE06": ["Our DFT code then relaxed the perfect cell and two of the defect's structures in HSE06, on the same lattice. The perfect cell's atoms moved by up to 0.07 Å, which gained 0.30 eV, and the defect's structures were given the same moves beforehand. The valence-band top and the gap of 3.17 eV are HSE06's by our DFT code for the crystal's own cell, whose atoms were relaxed likewise, but on a k-mesh and with its symmetry kept. That widened the gap by 0.06 eV.", "At each structure's end our DFT code searched for a lower electronic state, with the net spin free. The atoms were held in that search, so it can miss a state that is lower only once they have moved. For the states that count it found none more than 0.03 eV lower.", "With r²SCAN, VASP also relaxed the states that are stable or nearly so in a larger supercell, of 160 atoms whose images lie 13.9 Å apart, and corrected them likewise. That changed their energies by +0.25 eV at +1. HSE06 wasn't run in that cell, and its energies at those charges are given the same changes. Any other charge takes the change of the nearest one that was repeated.", "As the Fermi level rises through the gap, the defect's charge goes from +1 to 0. (+1/0) is shallow: no deeper state of its electron was found, and a hydrogen-like model with a calculated band mass of 0.77 free-electron masses binds it by roughly 0.013 eV. No negative state was found to be stable in the gap.", "Counting from the valence-band top, the study from r²SCAN's energies, in HSE06's gap of 3.10 eV on r²SCAN's structure, has (+1/0) shallow, about 0.013 eV from the conduction-band bottom by a hydrogen-like model.", "At a charge of +1, it has 2 W at 2.36 to 2.54 Å and 4 O at 2.73 to 2.82 Å, where O had 2 W at 1.74 to 2.18 Å and 4 O at 2.70 to 2.76 Å, and lies 0.6 Å off the site.", "The defect's own relaxation in HSE06 gained 0.04 eV at +1 and 0.25 eV at 0.", "A shallow level's depth isn't the hybrid's own, since the model takes the mass and permittivity that the study in r²SCAN used. In such a compound of W, HSE06's gap may be too wide as well as too narrow, and the levels' depths err with it."], "on DD-RSH-CAM": ["Our DFT code then relaxed the perfect cell and two of the defect's structures in DD-RSH-CAM, on the same lattice. The perfect cell's atoms moved by up to 0.16 Å, which gained 1.24 eV, and the defect's structures were given the same moves beforehand. The valence-band top and the gap of 3.86 eV are DD-RSH-CAM's by our DFT code for the crystal's own cell, whose atoms were relaxed likewise, but on a k-mesh and with its symmetry kept. That narrowed the gap by 0.04 eV. DD-RSH-CAM's share of exact exchange falls from 100% at short range to 19% at long range, which is the inverse of the crystal's electronic permittivity, and is half way between at 0.4 Å. Where a band edge is made of d levels whose shell isn't full, DD-RSH-CAM's gap can be far too wide: by 1 to 3 eV in the monoxides from MnO to NiO (Liu et al., 2020, J. Phys.: Condens. Matter 32, 015502). In our tests it is 0.7 eV too wide in TiO₂, whose shell is empty, and in LiCoO₂, whose cobalt has no moment, it is 6.5 eV where HSE06 gives 4.2.", "A carrier that is widely spread in r²SCAN isn't shown to be localised in the hybrid. Such an electron's level is less sure.", "At each structure's end our DFT code searched for a lower electronic state, with the net spin free. The atoms were held in that search, so it can miss a state that is lower only once they have moved. For the states that count it found none more than 0.03 eV lower.", "With r²SCAN, VASP also relaxed the states that are stable or nearly so in a larger supercell, of 160 atoms whose images lie 13.9 Å apart, and corrected them likewise. That changed their energies by +0.25 eV at +1. DD-RSH-CAM wasn't run in that cell, and its energies at those charges are given the same changes. Any other charge takes the change of the nearest one that was repeated.", "As the Fermi level rises through the gap, the defect's charge goes from +1 to 0. (+1/0) lies 3.66 eV above the valence-band top and 0.20 eV below the conduction-band bottom. No negative state was found to be stable in the gap.", "Counting from the valence-band top, the study from r²SCAN's energies, in HSE06's gap of 3.1 eV, has (+1/0) shallow, about 0.013 eV from the conduction-band bottom by a hydrogen-like model.", "At a charge of +1, it has 2 W at 2.36 to 2.53 Å and 4 O at 2.70 to 2.78 Å, where O had 2 W at 1.72 to 2.18 Å and 4 O at 2.67 to 2.75 Å, and lies 0.7 Å off the site. At a charge of 0, with one unpaired electron and 83% of the atoms' spin on eight W, it has 2 W at 2.37 to 2.54 Å and 4 O at 2.70 to 2.76 Å, where O had 2 W at 1.72 to 2.18 Å and 4 O at 2.67 to 2.75 Å, and lies 0.7 Å off the site.", "The defect's own relaxation in DD-RSH-CAM gained 0.15 eV at +1 and 0.31 eV at 0.", "The following capture's numbers are only for information, and aren't settled, since a carrier has a wide orbital, which so small a cell confines. At a charge of 0 the defect can capture a hole from the valence-band top, which frees 3.66 eV. The atoms then move, by 3.7 amu^½ Å in mass-weighted distance, and give 0.57 eV to phonons, so the emission peaks at 3.10 eV. Of that relaxation, 0.24 eV is the correction for the cell's size, mostly for the ions' polarisation beyond it. The motion and its forces are only those within the cell. By the forces that set off that motion, the phonons' mean energy is 42 meV, and so the Huang–Rhys factor is 13. That makes the band 0.36 eV wide at half its height in the cold, and 0.44 eV at 300 K. The two states' parabolas cross 4.2 eV up, which is the classical barrier to capture without light. Any error in DD-RSH-CAM's gap passes into these energies."]}, "run_times": ["HSE06 single point, with a search for lower states, in our DFT code (64 atoms): 390 s on 8 vCPUs (AMD EPYC).", "HSE06 relaxation, with a search for lower states, in our DFT code, 3 runs (64 atoms): 168 to 3,734 s each on 8 vCPUs (AMD EPYC, Intel Xeon).", "HSE06 band edges of the host in our DFT code (16 atoms): 20 s on 16 vCPUs (AMD EPYC).", "HSE06 relaxation of the host's own cell in our DFT code (16 atoms): 77 s on 8 vCPUs (AMD EPYC).", "HSE06 band edges of the host in our DFT code (16 atoms): 58 s on 8 vCPUs (Intel Xeon).", "DD-RSH-CAM single point, with a search for lower states, in our DFT code, 2 runs (64 atoms): 140 to 540 s each on 8 vCPUs (AMD EPYC).", "DD-RSH-CAM relaxation, with a search for lower states, in our DFT code, 3 runs (64 atoms): 377 to 1,452 s each on 8 vCPUs (AMD EPYC).", "DD-RSH-CAM band edges of the host in our DFT code (16 atoms): 30 s on 16 vCPUs (AMD EPYC).", "DD-RSH-CAM relaxation of the host's own cell in our DFT code (16 atoms): 395 s on 8 vCPUs (Intel Xeon).", "DD-RSH-CAM band edges of the host in our DFT code (16 atoms): 154 s on 8 vCPUs (Intel Xeon).", "HSE06 single point of a reference in our DFT code, 2 runs (2 atoms): 6 to 10 s each on 8 vCPUs (AMD EPYC).", "r²SCAN single point, with a search for lower states, in our DFT code, 2 runs (64 atoms): 35 to 47 s each on 8 vCPUs (AMD EPYC, Intel Xeon).", "r²SCAN single point of a reference in our DFT code, 2 runs (2 atoms): 4 to 9 s each on 8 vCPUs (AMD EPYC)."]}